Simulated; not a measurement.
{"formula": "LaRh4Se8", "space_group": "R-3m", "property": "Bader charges", "method": {"name": "r²SCAN, with Bader's analysis of the density", "program": "our DFT code", "known_error": "In our tests on over 100 crystals, our DFT code's and VASP's mean charges of an element differed by 0.01 e in the median, and by about 0.3 e at most, in perchlorates, where our DFT code's match a calculation with all the electrons."}, "notes": ["Sites are numbered by element in the order of the structure's list, and are given only where an element's atoms differ by 0.05 e or more.", "A Bader charge is not an oxidation state: in a salt it's usually smaller, and in an alloy it also counts how the atoms share the space.", "Our own script averages the atoms' charges, and gives any maximum of the density on a bond between two like atoms of a non-metal or metalloid to those atoms.", "Electrons between the atoms, as in an electride, count as an atom's unless the density has a maximum there."], "caution": "The crystal's structure or ground state is in some doubt; see the notes after the results.", "structure": {"cell": {"a": 7.51, "c": 18.878}, "sites": [["La", "3a", 0, 0, 0], ["Rh", "3b", 0, 0, 0.5], ["Rh", "9d", 0.5, 0, 0.5], ["Se", "6c", 0, 0, 0.2347], ["Se", "18h", 0.163, 0.837, 0.5662]], "relaxed_in": "r²SCAN", "starting_structure": "a calculated one from the Alexandria database"}, "values": {"mean_charges_e": {"La": 1.81, "Rh": 0.35, "Se": -0.4}, "charges_of_unlike_sites_e": {"Rh1": 0.41, "Rh2": 0.32, "Se1": -0.28, "Se2": -0.44}, "mean_basin_volumes_Å3": {"La": 21.7, "Rh": 15.8, "Se": 27.7}}, "ground_state": {"method": "r²SCAN", "program": "our DFT code", "energy_above_hull_meV_per_atom": 89, "magnetic_order": "none", "kind_of_order_is_decided_in_this_method": false}, "notes_on_the_results": {"notes": ["The remaining notes are on the crystal's structure and ground state.", "The magnetic order is undecided, since the lowest states are too close to rank with confidence.", "The ground state's Fermi level lies about 0.1 eV below a gap of about 0.9 eV, with 1 hole between them for every 13 atoms."]}, "run_times": {"this_property": ["Our DFT code, r²SCAN single point with Bader charges (13 atoms, 7×7×7 k-mesh): 40 s on 4 vCPUs (Intel Xeon)."]}}